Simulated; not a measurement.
{"formula": "Bi2MnTe4", "space_group": "R-3m", "property": "the elastic constants, and the bulk, shear and Young's moduli, in a hybrid", "method": {"name": "small strains in a hybrid, starting from the crystal as relaxed in HSEsol", "program": "dft", "run_in": "HSEsol", "as_run": ["The DFT code strained the relaxed crystal in HSEsol. Its stresses aren't corrected for its coarse k-mesh, since we make no such correction for a magnetic insulator."], "by_quantity": ["bulk modulus: HSEsol, Hill's mean"], "in_general": "The crystal is strained slightly along each independent direction, in the hybrid that relaxed it and its own magnetic order. Each cell's atoms are relaxed on a coarse k-mesh, and r²SCAN's change of stress on a fine one corrects for that, except in a magnetic or correlated insulator, or where a strain nearly closes r²SCAN's gap. The moduli are Hill's means at 0 K. The DFT code relaxes the crystal and each strained cell's atoms, and gives the stresses. Our own scripts combine them and fit the constants."}, "notes": ["The DFT code strained the relaxed crystal in HSEsol. Its stresses aren't corrected for its coarse k-mesh, since we make no such correction for a magnetic insulator."], "structure": {"cell": {"a": 4.293, "c": 40.991}, "sites": [["Bi", "6c", 0, 0, 0.4223], ["Mn", "3a", 0, 0, 0], ["Te", "6c", 0, 0, 0.1306], ["Te", "6c", 0, 0, 0.2957]], "relaxed_in": "HSEsol", "starting_structure": "a measured one from the Crystallography Open Database"}, "values": {"bulk_modulus_in_GPa": 31, "shear_modulus_in_GPa": 20, "Young's_modulus_in_GPa": 49}, "notes_on_the_results": {"notes": ["Elastic constants in GPa (atoms relaxed under strains of about 1%, x along a and y in the plane of a and b): C₁₁ = 74.7, C₁₂ = 23.6, C₁₃ = 18.7, C₃₃ = 34.3, C₄₄ = 19.8, C₁₄ = 6.7.", "A polycrystal, by Hill's mean: bulk modulus 31.5 GPa, shear modulus 19.8 GPa, Young's modulus 49.1 GPa, Poisson's ratio 0.24."]}, "run_times": {"this_calculation": ["HSEsol relaxation in a fixed cell for the elastic constants, 5 runs (14 atoms, 25 k-points, spin-polarised): from 1.8 min (1 step) to 42 min (6 steps) on 16 vCPUs, summing to 1.8 h."]}}